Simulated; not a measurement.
{"material": "Si₀.₈₇₅Sn₀.₁₂₅/Si₀.₇₁₈₇₅Ge₀.₂₈₁₂₅ on Si(001)", "family": "junctions of silicon, germanium and tin", "design": {"substrate": "Si", "face": "001", "first": "Si0.875Sn0.125", "second": "Si0.71875Ge0.28125"}, "junction": "Si₀.₈₇₅Sn₀.₁₂₅/Si₀.₇₁₈₇₅Ge₀.₂₈₁₂₅ on Si(001)", "substrate": "Si", "face": "001", "method": "VASP. Each layer is strained to the substrate's lattice and relaxed in r²SCAN+rVV10. Its band edges are HSE06's, plus the shift that spin–orbit coupling gives the valence edge in r²SCAN. A superlattice of the two, relaxed in r²SCAN, lines them up. An alloy's conduction edge is the centre of its lowest unfolded valley. Its valence edge comes from the centre of its cell's three top levels, split again by the standard three-band formula, with its parents' calculated splitting under this strain and the cell's own strength of spin–orbit coupling.", "check_against_measurements": {"summary": "Against 19 measured junctions on (001), the barrier for holes missed by 0.10 eV on average, which passed narrowly. Most were measured by only one laboratory each, 17 have pure silicon as one side, and only three differ in tin, by up to 10%. The four barriers for electrons all join silicon to alloys with at most 35% germanium, so those in germanium-rich or tin alloys are unchecked, as are junctions of germanium with its tin alloys, the (110) face and the gaps.", "properties": {"barrier for holes": {"bar": "met", "least_change_taken_as_resolved": "0.2 eV"}, "barrier for electrons": {"bar": "missed, with only four measured junctions against the six needed, though those were 0.05 eV off on average", "least_change_taken_as_resolved": "0.2 eV"}}}, "limits": "The atoms are at rest and the interfaces abrupt. Each layer is taken as coherent and uniform, whether or not it could be grown so. This method's gaps are mostly too small, by up to about 0.3 eV in cubic III–V compounds, 0.5 in cubic II–VI ones and 0.9 in ZnO, so it can close a narrow gap that is really open. Against the centre of the top levels in cells of 256 atoms, in r²SCAN without spin–orbit coupling, an alloy's valence edge was mostly within 0.04 eV, but up to 0.12 too low in alloys of very unlike anions, whose highest, partly localised level lay up to 0.18 above it. The small cell also mixes the valleys, so the conduction edge can lie 0.3 eV above the cell's lowest level, and is then uncertain by about 0.1.", "definition": "A barrier is the step in energy that a carrier meets in passing from the first layer into the second, as the mean of the superlattice's two interfaces. For electrons it is the second layer's conduction edge less the first's, and for holes the first layer's valence edge less the second's.", "barriers_eV": {"HSE06": {"electrons": 0.122, "holes": 0.169}, "HSE06 with spin–orbit coupling": {"electrons": 0.122, "holes": 0.193}}, "alignment_as_calculated": "of type I, with both carriers in the first layer, though its smaller barrier is near enough to zero for the method's error to change the type", "first_layer": {"material": "Si0.875Sn0.125", "cell": "one special quasirandom structure of 32 atoms", "unstrained_a_by_Vegards_law_A": 5.569, "mean_strain_in_plane_percent": -2.46, "strain_along_growth_axis_percent": 1.78, "mean_tensile_stress_in_plane_GPa": -4.2, "mean_bond_lengths_A": {"Si–Si": 2.349, "Si–Sn": 2.513, "Sn–Sn": 2.675}, "band_gap_eV": {"HSE06": 0.666, "HSE06 with spin–orbit coupling": 0.6}, "HSE06_valleys_above_conduction_edge_eV": {"Δ": [0.0, 0.0, 0.3], "X": [0.06, 0.08, 0.33], "L": [0.98, 0.96, 0.97, 0.95], "Γ": [1.91]}, "splitting_of_top_two_valence_bands_from_its_parents_under_this_strain_eV": 0.103, "small_cells_own_highest_level_above_the_valence_edge_eV": 0.074, "structure_before_relaxing": {"cell_A": [[7.682, 0.0, 0.0], [0.0, 7.682, 0.0], [0.0, 0.0, 11.402]], "symbols": ["Si", "Si", "Si", "Si", "Si", "Si", "Si", "Si", "Si", "Si", "Si", "Si", "Si", "Si", "Si", "Si", "Si", "Si", "Si", "Sn", "Si", "Sn", "Si", "Sn", "Si", "Si", "Si", "Si", "Si", "Si", "Sn", "Si"], "positions_A": [[0.0, 0.0, 0.713], [1.92, 0.0, 2.138], [1.92, 1.92, 3.563], [0.0, 1.92, 4.988], [0.0, 0.0, 6.414], [1.92, 0.0, 7.839], [1.92, 1.92, 9.264], [0.0, 1.92, 10.689], [0.0, 3.841, 0.713], [1.92, 3.841, 2.138], [1.92, 5.762, 3.563], [0.0, 5.762, 4.988], [0.0, 3.841, 6.414], [1.92, 3.841, 7.839], [1.92, 5.762, 9.264], [0.0, 5.762, 10.689], [3.841, 0.0, 0.713], [5.762, 0.0, 2.138], [5.762, 1.92, 3.563], [3.841, 1.92, 4.988], [3.841, 0.0, 6.414], [5.762, 0.0, 7.839], [5.762, 1.92, 9.264], [3.841, 1.92, 10.689], [3.841, 3.841, 0.713], [5.762, 3.841, 2.138], [5.762, 5.762, 3.563], [3.841, 5.762, 4.988], [3.841, 3.841, 6.414], [5.762, 3.841, 7.839], [5.762, 5.762, 9.264], [3.841, 5.762, 10.689]]}, "structure_after_relaxing": {"cell_A": [[7.682, 0.0, 0.0], [0.0, 7.682, 0.0], [0.0, 0.0, 11.337]], "symbols": ["Si", "Si", "Si", "Si", "Si", "Si", "Si", "Si", "Si", "Si", "Si", "Si", "Si", "Si", "Si", "Si", "Si", "Si", "Si", "Sn", "Si", "Sn", "Si", "Sn", "Si", "Si", "Si", "Si", "Si", "Si", "Sn", "Si"], "positions_A": [[0.022, 0.008, 0.709], [1.881, -0.017, 2.157], [1.805, 1.936, 3.423], [0.037, 1.94, 4.902], [0.134, -0.009, 6.211], [1.866, -0.045, 7.789], [1.812, 1.916, 9.1], [0.033, 1.945, 10.637], [0.04, 3.846, 0.728], [1.882, 3.853, 2.15], [1.901, 5.735, 3.541], [0.022, 5.739, 4.922], [0.03, 3.849, 6.32], [1.886, 3.876, 7.799], [1.89, 5.758, 9.248], [0.132, 5.757, 10.758], [3.821, -0.079, 0.844], [5.802, -0.039, 2.128], [5.877, 1.918, 3.444], [3.81, 1.935, 4.911], [3.69, -0.117, 6.35], [5.795, 0.062, 7.685], [5.891, 2.046, 9.193], [3.829, 1.938, 10.638], [3.808, 3.926, 0.863], [5.803, 3.876, 2.128], [5.782, 5.758, 3.57], [3.819, 5.726, 4.937], [3.827, 3.931, 6.459], [5.81, 3.798, 7.696], [5.758, 5.665, 9.367], [3.687, 5.753, 10.778]]}}, "second_layer": {"material": "Si0.71875Ge0.28125", "cell": "one special quasirandom structure of 32 atoms", "unstrained_a_by_Vegards_law_A": 5.493, "mean_strain_in_plane_percent": -1.11, "strain_along_growth_axis_percent": 0.62, "mean_tensile_stress_in_plane_GPa": -1.8, "mean_bond_lengths_A": {"Ge–Ge": 2.413, "Si–Ge": 2.383, "Si–Si": 2.345}, "band_gap_eV": {"HSE06": 0.957, "HSE06 with spin–orbit coupling": 0.915}, "HSE06_valleys_above_conduction_edge_eV": {"Δ": [0.0, 0.0, 0.14], "X": [0.11, 0.12, 0.22], "L": [0.84, 0.84, 0.83, 0.84], "Γ": [2.12]}, "splitting_of_top_two_valence_bands_from_its_parents_under_this_strain_eV": 0.059, "small_cells_own_highest_level_above_the_valence_edge_eV": -0.001, "structure_before_relaxing": {"cell_A": [[7.682, 0.0, 0.0], [0.0, 7.682, 0.0], [0.0, 0.0, 11.102]], "symbols": ["Si", "Si", "Si", "Si", "Ge", "Si", "Si", "Ge", "Si", "Si", "Si", "Si", "Si", "Ge", "Si", "Si", "Ge", "Si", "Si", "Si", "Ge", "Ge", "Ge", "Si", "Si", "Si", "Ge", "Si", "Si", "Si", "Ge", "Si"], "positions_A": [[0.0, 0.0, 0.694], [1.92, 0.0, 2.082], [1.92, 1.92, 3.469], [0.0, 1.92, 4.857], [0.0, 0.0, 6.245], [1.92, 0.0, 7.633], [1.92, 1.92, 9.02], [0.0, 1.92, 10.408], [0.0, 3.841, 0.694], [1.92, 3.841, 2.082], [1.92, 5.762, 3.469], [0.0, 5.762, 4.857], [0.0, 3.841, 6.245], [1.92, 3.841, 7.633], [1.92, 5.762, 9.02], [0.0, 5.762, 10.408], [3.841, 0.0, 0.694], [5.762, 0.0, 2.082], [5.762, 1.92, 3.469], [3.841, 1.92, 4.857], [3.841, 0.0, 6.245], [5.762, 0.0, 7.633], [5.762, 1.92, 9.02], [3.841, 1.92, 10.408], [3.841, 3.841, 0.694], [5.762, 3.841, 2.082], [5.762, 5.762, 3.469], [3.841, 5.762, 4.857], [3.841, 3.841, 6.245], [5.762, 3.841, 7.633], [5.762, 5.762, 9.02], [3.841, 5.762, 10.408]]}, "structure_after_relaxing": {"cell_A": [[7.682, 0.0, 0.0], [0.0, 7.682, 0.0], [0.0, 0.0, 11.054]], "symbols": ["Si", "Si", "Si", "Si", "Ge", "Si", "Si", "Ge", "Si", "Si", "Si", "Si", "Si", "Ge", "Si", "Si", "Ge", "Si", "Si", "Si", "Ge", "Ge", "Ge", "Si", "Si", "Si", "Ge", "Si", "Si", "Si", "Ge", "Si"], "positions_A": [[0.007, -0.021, 0.724], [1.901, -0.003, 2.109], [1.917, 1.935, 3.444], [0.004, 1.948, 4.805], [0.039, 0.004, 6.192], [1.925, -0.0, 7.642], [1.941, 1.909, 8.986], [0.03, 1.923, 10.395], [0.013, 3.861, 0.721], [1.923, 3.844, 2.078], [1.92, 5.747, 3.449], [0.027, 5.734, 4.826], [-0.011, 3.838, 6.192], [1.921, 3.841, 7.594], [1.917, 5.773, 9.008], [0.024, 5.757, 10.4], [3.834, 0.003, 0.701], [5.781, 0.02, 2.078], [5.765, 1.928, 3.442], [3.837, 1.945, 4.799], [3.803, -0.0, 6.186], [5.758, -0.005, 7.594], [5.74, 1.959, 8.985], [3.813, 1.948, 10.373], [3.826, 3.839, 0.7], [5.758, 3.822, 2.047], [5.761, 5.755, 3.449], [3.814, 5.737, 4.82], [3.853, 3.841, 6.186], [5.762, 3.846, 7.546], [5.765, 5.723, 9.008], [3.817, 5.735, 10.378]]}}, "superlattice_before_relaxing": {"cell_A": [[7.682, 0.0, 0.0], [0.0, 7.682, 0.0], [0.0, 0.0, 33.585]], "symbols": ["Si", "Si", "Si", "Si", "Si", "Si", "Si", "Si", "Si", "Si", "Si", "Si", "Si", "Si", "Si", "Si", "Si", "Si", "Si", "Sn", "Si", "Sn", "Si", "Sn", "Si", "Si", "Si", "Si", "Si", "Si", "Sn", "Si", "Si", "Si", "Si", "Si", "Si", "Si", "Si", "Si", "Si", "Si", "Si", "Sn", "Si", "Si", "Si", "Si", "Si", "Si", "Si", "Si", "Ge", "Si", "Si", "Ge", "Si", "Si", "Si", "Si", "Si", "Ge", "Si", "Si", "Ge", "Si", "Si", "Si", "Ge", "Ge", "Ge", "Si", "Si", "Si", "Ge", "Si", "Si", "Si", "Ge", "Si", "Si", "Si", "Si", "Si", "Si", "Si", "Si", "Si", "Ge", "Si", "Si", "Si", "Si", "Si", "Ge", "Si"], "positions_A": [[0.022, 0.008, 0.709], [1.881, 7.665, 2.157], [1.805, 1.936, 3.423], [0.037, 1.94, 4.902], [0.134, 7.673, 6.211], [1.866, 7.637, 7.789], [1.812, 1.916, 9.1], [0.033, 1.945, 10.637], [0.04, 3.846, 0.728], [1.882, 3.853, 2.15], [1.901, 5.735, 3.541], [0.022, 5.739, 4.922], [0.03, 3.849, 6.32], [1.886, 3.876, 7.799], [1.89, 5.758, 9.248], [0.132, 5.757, 10.758], [3.821, 7.603, 0.844], [5.802, 7.643, 2.128], [5.877, 1.918, 3.444], [3.81, 1.935, 4.911], [3.69, 7.565, 6.35], [5.795, 0.062, 7.685], [5.891, 2.046, 9.193], [3.829, 1.938, 10.638], [3.808, 3.926, 0.863], [5.803, 3.876, 2.128], [5.782, 5.758, 3.57], [3.819, 5.726, 4.937], [3.827, 3.931, 6.459], [5.81, 3.798, 7.696], [5.758, 5.665, 9.367], [3.687, 5.753, 10.778], [0.022, 0.008, 12.046], [1.881, 7.665, 13.494], [1.805, 1.936, 14.76], [0.037, 1.94, 16.239], [0.04, 3.846, 12.064], [1.882, 3.853, 13.487], [1.901, 5.735, 14.877], [0.022, 5.739, 16.259], [3.821, 7.603, 12.181], [5.802, 7.643, 13.465], [5.877, 1.918, 14.781], [3.81, 1.935, 16.248], [3.808, 3.926, 12.2], [5.803, 3.876, 13.464], [5.782, 5.758, 14.907], [3.819, 5.726, 16.273], [0.007, 7.661, 17.729], [1.901, 7.679, 19.114], [1.917, 1.935, 20.449], [0.004, 1.948, 21.81], [0.039, 0.004, 23.197], [1.925, 7.682, 24.647], [1.941, 1.909, 25.991], [0.03, 1.923, 27.4], [0.013, 3.861, 17.726], [1.923, 3.844, 19.083], [1.92, 5.747, 20.454], [0.027, 5.734, 21.831], [7.671, 3.838, 23.197], [1.921, 3.841, 24.599], [1.917, 5.773, 26.013], [0.024, 5.757, 27.405], [3.834, 0.003, 17.706], [5.781, 0.02, 19.083], [5.765, 1.928, 20.447], [3.837, 1.945, 21.804], [3.803, 7.682, 23.191], [5.758, 7.677, 24.598], [5.74, 1.959, 25.99], [3.813, 1.948, 27.378], [3.826, 3.839, 17.705], [5.758, 3.822, 19.052], [5.761, 5.755, 20.454], [3.814, 5.737, 21.825], [3.853, 3.841, 23.191], [5.762, 3.846, 24.551], [5.765, 5.723, 26.013], [3.817, 5.735, 27.383], [0.007, 7.661, 28.782], [1.901, 7.679, 30.167], [1.917, 1.935, 31.502], [0.004, 1.948, 32.864], [0.013, 3.861, 28.78], [1.923, 3.844, 30.136], [1.92, 5.747, 31.508], [0.027, 5.734, 32.884], [3.834, 0.003, 28.76], [5.781, 0.02, 30.137], [5.765, 1.928, 31.501], [3.837, 1.945, 32.858], [3.826, 3.839, 28.759], [5.758, 3.822, 30.106], [5.761, 5.755, 31.508], [3.814, 5.737, 32.879]]}, "superlattice_after_relaxing": {"cell_A": [[7.682, 0.0, 0.0], [0.0, 7.682, 0.0], [0.0, 0.0, 33.585]], "symbols": ["Si", "Si", "Si", "Si", "Si", "Si", "Si", "Si", "Si", "Si", "Si", "Si", "Si", "Si", "Si", "Si", "Si", "Si", "Si", "Sn", "Si", "Sn", "Si", "Sn", "Si", "Si", "Si", "Si", "Si", "Si", "Sn", "Si", "Si", "Si", "Si", "Si", "Si", "Si", "Si", "Si", "Si", "Si", "Si", "Sn", "Si", "Si", "Si", "Si", "Si", "Si", "Si", "Si", "Ge", "Si", "Si", "Ge", "Si", "Si", "Si", "Si", "Si", "Ge", "Si", "Si", "Ge", "Si", "Si", "Si", "Ge", "Ge", "Ge", "Si", "Si", "Si", "Ge", "Si", "Si", "Si", "Ge", "Si", "Si", "Si", "Si", "Si", "Si", "Si", "Si", "Si", "Ge", "Si", "Si", "Si", "Si", "Si", "Ge", "Si"], "positions_A": [[-0.003, -0.038, 0.711], [1.906, 7.649, 2.089], [1.805, 1.944, 3.336], [0.06, 1.94, 4.862], [0.145, 7.662, 6.163], [1.865, 7.633, 7.761], [1.81, 1.916, 9.072], [0.038, 1.95, 10.616], [-0.015, 3.867, 0.695], [1.907, 3.861, 2.031], [1.936, 5.719, 3.472], [0.032, 5.73, 4.848], [0.038, 3.854, 6.278], [1.885, 3.878, 7.772], [1.892, 5.757, 9.224], [0.14, 5.755, 10.741], [3.852, 7.683, 0.752], [5.785, 7.655, 2.117], [5.884, 1.914, 3.441], [3.792, 1.937, 4.868], [3.686, 7.569, 6.318], [5.801, 0.062, 7.65], [5.892, 2.048, 9.171], [3.823, 1.945, 10.623], [3.861, 3.83, 0.727], [5.782, 3.853, 2.112], [5.754, 5.752, 3.532], [3.816, 5.719, 4.918], [3.825, 3.923, 6.433], [5.815, 3.798, 7.665], [5.756, 5.663, 9.35], [3.678, 5.747, 10.77], [0.025, 0.012, 12.023], [1.872, 7.676, 13.491], [1.795, 1.911, 14.819], [-0.024, 1.916, 16.258], [0.056, 3.847, 12.058], [1.867, 3.853, 13.542], [1.881, 5.774, 14.911], [-0.012, 5.773, 16.304], [3.81, 7.604, 12.166], [5.803, 7.643, 13.432], [5.879, 1.922, 14.732], [3.858, 1.939, 16.244], [3.784, 3.927, 12.211], [5.808, 3.885, 13.434], [5.795, 5.764, 14.879], [3.846, 5.75, 16.241], [-0.012, 7.695, 17.668], [1.872, 7.671, 19.095], [1.918, 1.944, 20.418], [0.007, 1.954, 21.801], [0.044, 0.019, 23.221], [1.93, 7.685, 24.673], [1.946, 1.91, 26.023], [0.034, 1.926, 27.439], [-0.013, 3.836, 17.643], [1.895, 3.863, 19.041], [1.882, 5.746, 20.453], [0.036, 5.734, 21.882], [7.674, 3.826, 23.221], [1.925, 3.838, 24.622], [1.919, 5.771, 26.042], [0.028, 5.752, 27.445], [3.844, -0.112, 17.761], [5.802, 0.007, 19.093], [5.76, 1.934, 20.437], [3.831, 1.949, 21.798], [3.798, 7.681, 23.192], [5.754, 7.68, 24.62], [5.737, 1.962, 26.022], [3.811, 1.951, 27.416], [3.846, 3.962, 17.738], [5.779, 3.846, 19.055], [5.801, 5.758, 20.484], [3.807, 5.737, 21.806], [3.849, 3.846, 23.193], [5.757, 3.843, 24.568], [5.766, 5.719, 26.042], [3.815, 5.729, 27.423], [0.011, 7.659, 28.824], [1.907, 7.678, 30.217], [1.918, 1.915, 31.586], [-0.008, 1.914, 32.953], [0.022, 3.86, 28.839], [1.93, 3.838, 30.218], [1.937, 5.759, 31.579], [0.011, 5.757, 32.911], [3.833, 0.006, 28.795], [5.779, 0.022, 30.172], [5.769, 1.916, 31.557], [3.854, 1.909, 32.94], [3.821, 3.833, 28.812], [5.756, 3.813, 30.158], [5.748, 5.759, 31.542], [3.834, 5.763, 32.971]]}, "run_times": ["r²SCAN+rVV10 relaxation of a strained layer in VASP, 2 runs (32 atoms): 1,381 to 1,501 s each on 16 vCPUs (AMD EPYC).", "r²SCAN and HSE06 levels of a strained layer in VASP, 2 runs (32 atoms): 746 to 790 s each on 16 vCPUs (AMD EPYC).", "r²SCAN levels of a strained layer, without and with spin–orbit coupling, in VASP, 2 runs (32 atoms): 375 to 443 s each on 16 vCPUs (AMD EPYC).", "r²SCAN relaxation of the superlattice in VASP (96 atoms): 577 s on 60 vCPUs (AMD EPYC)."]}